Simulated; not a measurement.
{"formula": "Pb4MnSb6S14", "space_group": "P2_1/c", "property": "Mössbauer parameters", "of": {"nucleus": "121Sb"}, "method": {"name": "r²SCAN", "program": "dft", "known_error": "In our tests its isomer shifts missed 16 measured ones by 0.5 mm/s on average, and its quadrupole couplings missed 83 measured ones of various elements, three of them Sb's, by 10% in the median."}, "notes": ["The parameters are for atoms at rest. Velocities are for the γ ray of 37.13 keV. The coupling is eQVzz, for the ground level's tabulated quadrupole moment Q of −543 mb (Stone, IAEA, INDC(NDS)-0833, 2021). A site's number counts its element's sites in the structure's order.", "The hyperfine field rests on the calculated magnetic order, leaves out its orbital and dipolar parts, and isn't given as a value. At Sb in Pd₂MnSb it was 15% too large (Phys. Rev. C 13, OSTI 7362589).", "The isomer shift is against InSb, from the density at the nucleus by a straight line that is fitted to the measured shifts of 16 sites. In our tests that line put InSb itself at +0.47 mm/s, and not at zero. How well it ranks similar crystals hasn't been tested.", "Spin–orbit coupling is left out, which can move the gradients at and beside Pb and Sb. In our tests it moved some heavy elements' by next to nothing, and Bi's in Bi₂Se₃ by over half.", "The gradients are those of the magnetic state, whose order, uneven filling of the orbitals or slight distortion can give a site a gradient or an asymmetry that the structure's symmetry forbids.", "The remaining notes are on the crystal's structure and ground state.", "r²SCAN can choose the wrong magnetic order, or give one to a crystal that really has none."], "caution": "The crystal's structure or ground state is in some doubt; see the notes after the results.", "structure": {"cell": {"a": 4.1, "b": 19.448, "c": 15.865, "beta": 92.52}, "sites": [["Pb", "4e", 0.0498, 0.1409, 0.1836], ["Pb", "4e", 0.0852, 0.2459, 0.4217], ["Mn", "2a", 0, 0, 0], ["Sb", "4e", 0.3336, 0.6614, 0.877], ["Sb", "4e", 0.3472, 0.5555, 0.1044], ["Sb", "4e", 0.3868, 0.0577, 0.8143], ["S", "4e", 0.016, 0.6028, 0.5879], ["S", "4e", 0.0388, 0.0085, 0.2871], ["S", "4e", 0.0699, 0.1067, 0.4992], ["S", "4e", 0.1218, 0.2033, 0.7156], ["S", "4e", 0.3926, 0.7297, 0.4542], ["S", "4e", 0.4257, 0.6625, 0.1856], ["S", "4e", 0.4665, 0.5455, 0.4032]], "relaxed_in": "r²SCAN", "starting_structure": "a measured one from the Crystallography Open Database"}, "values": {"sites": {"Sb1": {"isomer_shift_mm_per_s": -5.39, "quadrupole_coupling_mm_per_s": 10.66, "Vzz_1e21_V_per_m2": -24.3, "asymmetry": 0.78, "Vzz_axis": "at 41° to its shortest bond (to S)", "contact_hyperfine_field_T": null}, "Sb2": {"isomer_shift_mm_per_s": -5.22, "quadrupole_coupling_mm_per_s": 9.15, "Vzz_1e21_V_per_m2": -20.9, "asymmetry": 0.16, "Vzz_axis": "at 38° to its shortest bond (to S)", "contact_hyperfine_field_T": null}, "Sb3": {"isomer_shift_mm_per_s": -5.47, "quadrupole_coupling_mm_per_s": 10.36, "Vzz_1e21_V_per_m2": -23.6, "asymmetry": 0.54, "Vzz_axis": "at 40° to its shortest bond (to S)", "contact_hyperfine_field_T": null}}, "mean_isomer_shift_mm_per_s": -5.36}, "ground_state": {"method": "r²SCAN", "program": "dft", "energy_above_hull_meV_per_atom": 3, "magnetic_order": "antiferromagnetic"}, "notes_on_the_results": {"notes": ["At Sb1 the calculation gives a contact hyperfine field of size 0.5 T.", "At Sb2 the calculation gives a contact hyperfine field of size 1.2 T.", "At Sb3 the calculation gives a contact hyperfine field of size 4.1 T.", "By Löwdin's projections, Sb1's valence shell holds 1.84 s and 2.41 p electrons, of which the p orbital along the axis of Vzz holds 0.92 electrons, and the two across it 0.74 each on average; Sb2's valence shell holds 1.83 s and 2.42 p electrons, of which the p orbital along the axis of Vzz holds 0.94 electrons, and the two across it 0.74 each on average; Sb3's valence shell holds 1.84 s and 2.41 p electrons, of which the p orbital along the axis of Vzz holds 0.93 electrons, and the two across it 0.74 each on average. These counts move charge from anions to cations, so they compare only between sites with like neighbours, and to about 0.03 electron. In our tests an imbalance of under 0.2 electron followed the gradient poorly. In a few test crystals an s electron was worth about −19 mm/s of shift, and a p electron +1.", "The remaining notes are on the crystal's structure and ground state.", "Without a U, the gap in r²SCAN of a compound with moments on an open d shell can be several times too narrow."]}, "run_times": {"this_property": ["r²SCAN single point with electric field gradients (100 atoms, 16 k-points, spin-polarised): 13 min on 16 vCPUs (AMD EPYC).", "r²SCAN single point (100 atoms, 16 k-points, spin-polarised): 20 min on 16 vCPUs (AMD EPYC).", "Together these used 8.7 vCPU-hours."]}}